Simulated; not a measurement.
{"formula": "NiV3O8", "space_group": "C2", "property": "a calculation that gave no result", "of": {"calculation": "a switching path"}, "method": {"name": "a switching path, for the crystal as relaxed in r²SCAN+U (U = 2.4 eV on Ni and 1 eV on V)", "program": "The DFT code for the ground state"}, "notes": ["The remaining notes are on the crystal's structure and ground state.", "In our tests on oxides, the gap in r²SCAN with a U missed measured ones by 0.5 eV on average, and was about as often too wide as too narrow.", "r²SCAN+U can choose the wrong magnetic order, or give one to a crystal that really has none."], "caution": "The crystal's structure or ground state is in some doubt; see the notes after the results.", "structure": {"cell": {"a": 8.132, "b": 7.558, "c": 7.542, "beta": 92.91}, "sites": [["Ni", "2a", 0, 0, 0], ["V", "2b", 0, 0.6321, 0.5], ["V", "4c", 0.1935, 0.327, 0.2481], ["O", "4c", 0.0666, 0.4998, 0.3257], ["O", "4c", 0.0772, 0.1556, 0.1871], ["O", "4c", 0.1679, 0.7672, 0.5732], ["O", "4c", 0.1999, 0.9001, 0.9188]], "relaxed_in": "r²SCAN+U (U = 2.4 eV on Ni and 1 eV on V)", "starting_structure": "a calculated one from the Alexandria database"}, "ground_state": {"method": "r²SCAN+U", "program": "dft", "energy_above_hull_meV_per_atom": 117, "magnetic_order": "antiferromagnetic"}, "notes_on_the_results": {"notes": ["The polarisation would be the change from a reference, a non-polar structure halfway to the reversed crystal, and each one that DFT was given couldn't be relaxed, or changed too far as it relaxed. The search found only far references, which take a large shear, or a shift of over 1.2 Å for some atom or 0.56 Å as a root mean square. A real crystal may well not switch by so long a route. Of five far references that were found, DFT was given only the one that a learned potential, PET-OMat, chose after relaxing each itself. No value here is the potential's.", "The remaining notes are on the crystal's structure and ground state.", "Another structure of this formula, one from the Materials Project in space group Cm, lies 57 meV per atom below the crystal.", "In rougher runs, whose k-points may differ, another magnetic order lies only 2.9 meV per magnetic atom above the one that is given, and has a gap in r²SCAN+U that is about 0.4 eV narrower."]}, "run_times": {"this_calculation": ["The learned potential PET-OMat, screening of polarisation-switching paths (24 atoms, 5 paths): 36 s on 4 vCPUs (AMD EPYC).", "r²SCAN+U relaxation, 4 runs (24 atoms, spin-polarised): from 28 s (72 k-points, 2 steps) to 83 s (72 k-points, 9 steps) on 16 vCPUs, summing to 3.2 min.", "r²SCAN+U single point, 2 runs (24 atoms, 144 k-points, spin-polarised): 33 to 45 s each on 16 vCPUs (Intel Xeon).", "Together these used 74 vCPU-minutes."]}}